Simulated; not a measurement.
{"formula": "AgNb3O8", "space_group": "Ibam", "property": "point defect", "of": {"defect": "Co on Nb's site", "site": ["Nb", "8j", 0.245, 0.2338, 0]}, "method": {"name": "r²SCAN supercell at one k-point, searched from several starting structures in PBEsol, relaxed in VASP, given its energies by single points in our DFT code, corrected for its size, and set against HSE06's band edges", "program": "VASP 6.6.1 for the supercells' structures, with our DFT code for their energies, our DFT code for the band edges and the permittivity, and pydefect 0.10.1 for the correction", "known_error": "Twenty-nine levels of Ti to Cu, nearly all in tetrahedral semiconductors, were 0.2 eV from measured ones on average, but both in gaps of over 3.5 eV were 0.8 too high; formation energies were 0.5 eV off for Schottky and Frenkel pairs, nearly all in halides, and a like calculation of neutral oxygen vacancies was 0.8 eV off. All those tests but the oxygen vacancies' had VASP's energies for the supercells, and not our DFT code's. The cells weren't relaxed again in our DFT code, which would usually change the energies only slightly. A capture's relaxation and emission peak are more sensitive to that."}, "notes": ["Only the nearest neighbours are listed, so longer bonds may be left out. In such a compound of Nb, HSE06's gap may be too wide as well as too narrow, and the levels' depths err with it. The edges' error also passes into the formation energies of charged states, and of those with a shallow or localised carrier.", "The remaining notes are on the crystal's structure and ground state.", "The measured crystal that matches it was made under high pressure, and may be only metastable at normal pressure.", "A real form can lie above another if it is made at high pressure or temperature. DFT can also misrank two forms, as r²SCAN puts rutile above anatase, and hcp Co above bcc.", "r²SCAN puts Cu's and Ag's filled d levels too high, so such a compound's gap is typically 0.8 to 1.5 eV too narrow, and can close."], "caution": "Some of these results are doubtful; see the notes after them.", "structure": {"cell": {"a": 7.399, "b": 10.355, "c": 7.049}, "sites": [["Ag", "4a", 0, 0, 0.25], ["Nb", "4b", 0.5, 0, 0.25], ["Nb", "8j", 0.245, 0.2338, 0], ["O", "8j", 0.0125, 0.1682, 0], ["O", "8j", 0.1094, 0.5746, 0], ["O", "16k", 0.1925, 0.3581, 0.1994]], "relaxed_in": "r²SCAN", "starting_structure": "a measured one from the Crystallography Open Database"}, "values": {"host_band_gap_eV": 3.04, "stable_charges": [0, -1, -2, -3], "further_charges_may_be_stable": true, "transition_levels": [{"charges": "0/-1", "above_valence_band_eV": 0.82, "below_conduction_band_eV": 2.21}, {"charges": "-1/-2", "above_valence_band_eV": 1.13, "below_conduction_band_eV": 1.9}, {"charges": "-2/-3", "above_valence_band_eV": 1.95, "below_conduction_band_eV": 1.09}], "formation_energy_with_fermi_level_at_valence_band_top_eV": {"0": 2.76, "-1": 3.58, "-2": 4.72, "-3": 6.67}, "formation_energy_with_fermi_level_in_mid_gap_eV": 1.68, "growth_for_these_energies": {"chemical_potentials_from_elements_at_0_K_eV": {"Co": -2.53, "Nb": -8.29}, "in_equilibrium_with": ["the phases into which the crystal would decompose, in its place", "elemental Ag", "solid Nb₂O₅ from the Materials Project", "solid AgCoO₂ from the Materials Project"]}, "unpaired_electrons": {"0": 4, "-1": 5, "-2": 4, "-3": 3}, "capture_of_a_carrier": {"charge_before": -1, "captures": "electron", "zero_phonon_line_eV": 1.9, "relaxation_energy_eV": 0.69, "mean_phonon_energy_meV": 49, "huang_rhys_factor": 13.9, "classical_barrier_to_nonradiative_capture_eV": 0.54, "emission_peak_if_radiative_eV": 1.22, "emission_width_at_300_K_eV": 0.5}}, "ground_state": {"method": "r²SCAN", "program": "our DFT code", "energy_above_hull_meV_per_atom": 9, "magnetic_order": "none"}, "notes_on_the_results": {"notes": ["Charges from 0 to −4 were calculated, in a supercell of 96 atoms whose images lie 10.2 Å apart. There, at one k-point, VASP relaxed 25 defect structures with PBEsol, and then, with r²SCAN, the best at each charge that the defect held. A relaxation stops, often at its first step in the second functional, once it is predicted to gain under 4 meV more in the first or 8 meV in the second, and that gain is counted. One that runs out of steps may have up to 50 meV left. The size correction (after Kumagai and Oba) uses a static permittivity of 24 to 75 by axis. Of two sites it is on the one that is lowest at a charge of −2, by 0.83 eV in PBEsol. Its other charges were started only there, and on another site its levels may differ.", "Aligned by the mean electrostatic potential, HSE06's valence-band top lies 0.84 eV below r²SCAN's, and its conduction-band bottom 0.37 eV above r²SCAN's, whose gap is 1.83 eV with the supercell's settings. Unless it is said below, a deep level stays put while those edges move, so its depth changes by that edge's shift.", "The formation energies and levels are from single points in our DFT code with r²SCAN, at the same k-point, on the structures that VASP relaxed: the perfect cell's and the defect's at charges of 0, −1, −2 and −3. The elements' energies are our DFT code's too, as the chemical potentials are. The structures, the spins, the orbitals that decide which states count and the relaxation that follows a capture are VASP's. So are r²SCAN's own gap and band edges above.", "At a charge of −2, with four unpaired electrons and 77% of the atoms' spin on one Co, it has 5 O at 1.86 to 2.26 Å, where Nb had 5 O at 1.85 to 2.22 Å. At a charge of −3, with three unpaired electrons and 89% of the atoms' spin on one Co, it has 5 O at 1.93 to 2.32 Å, where Nb had 5 O at 1.85 to 2.22 Å. At a charge of −1, with five unpaired electrons and 64% of the atoms' spin on one Co, it has 4 O at 1.82 to 1.87 Å, where Nb had 5 O at 1.85 to 2.22 Å. At a charge of 0, with four unpaired electrons and 62% of the atoms' spin on one Co, it has 5 O at 1.76 to 1.98 Å, where Nb had 5 O at 1.85 to 2.22 Å.", "By these energies the crystal can't form from O₂ at 1000 K and 1 bar (−1.10 eV for O), so, of the growths that its competing phases allow, the one that needs the least of that gas is taken, whether or not it is the best. These energies put the crystal 8 meV per atom above its competing phases, which is within the functional's error, so the chemical potentials are those at which those phases coexist.", "At a charge of −1 the defect can capture an electron from the conduction-band bottom, which frees 1.90 eV. The atoms then move, by 3.2 amu^½ Å in mass-weighted distance, and give 0.69 eV to phonons, so the emission peaks at 1.22 eV. Of that relaxation, 0.28 eV is the correction for the cell's size, mostly for the ions' polarisation beyond it. The motion and its forces are only those within the cell. By the forces that set off that motion, the phonons' mean energy is 49 meV, and so the Huang–Rhys factor is 14. That makes the band 0.43 eV wide at half its height in the cold, and 0.50 eV at 300 K. The two states' parabolas cross 0.54 eV up, which is the classical barrier to capture without light. Any error in HSE06's gap passes into these energies. Stiff modes rule the phonons' mean energy, so the Huang–Rhys factor is a lower bound. This isn't the light of a transition within Co's own d or f shells, which wasn't calculated. In our tests in GaN, this method's emission peaks were 0.15 to 0.9 eV too low.", "Where Co has a partly filled d or f shell, its levels are less sure, since r²SCAN misplaces such a shell. No run was made at a positive charge, since the search stops where PBEsol shows no level of the defect's own for more holes, so such a state isn't ruled out.", "With the Fermi level less than 0.81 eV below the conduction-band bottom its energy is below zero, so it would form until it had pushed the Fermi level back.", "The remaining notes are on the crystal's structure and ground state.", "The crystal lies 9 meV per atom above another structure of this formula, one built by analogy with a form of AgTa₃O₈, in space group P2_1/c."]}, "run_times": {"this_property": ["Our DFT code, r²SCAN single point, 6 runs: from 9 s (24 atoms, 45 k-points) to 8.5 min (96 atoms, 1 k-point, spin-polarised, charged cell) on 4 vCPUs (Intel Xeon), summing to 29 min.", "Our DFT code, HSE06 single point with band energies (24 atoms, 45 k-points, bands at 2 k-points): 2.2 min on 16 vCPUs (Intel Xeon).", "Our DFT code, r²SCAN single point with band energies (24 atoms, 4×4×4 k-mesh, bands at 4 k-points): 19 s on 4 vCPUs (Intel Xeon).", "Our DFT code, r²SCAN DFPT Γ-point phonons, permittivity and Born charges with their ground state (24 atoms, 72 k-points, 192-point k-mesh for the field's response in a reduced basis): 39 min on 16 vCPUs (Intel Xeon).", "pydefect, finite-size charge corrections, 29 runs: 2 to 4 s each on 4 vCPUs, summing to 95 s.", "Its runs, timed or not, include those on the perfect crystal, and any on an element, but not those behind its hull of competing phases."]}}